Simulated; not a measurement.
{"formula": "Ba3Ti4O9", "space_group": "C2", "property": "altermagnetism and spin splitting", "method": {"name": "r²SCAN+U (U = 1.4 eV on Ti)", "program": "dft", "known_error": "Its classing of a given order agreed with a second analysis for all 137 antiferromagnets in our tests, so it is as sure as the calculated order and structure."}, "notes": ["These values belong to the calculated collinear order, which may well not be the real one, and another order would have others.", "The remaining notes are on the crystal's structure and ground state.", "r²SCAN+U can choose the wrong magnetic order, or give one to a crystal that really has none.", "A U can give moments to a compound with one d electron that really has none, as it does the metal SrVO₃, and VO₂, whose ions really pair.", "With a U, an order of the d orbitals can distort a crystal far more than it really does."], "caution": "The crystal's structure or ground state is in some doubt; see the notes after the results.", "structure": {"cell": {"a": 9.868, "b": 5.655, "c": 8.401, "beta": 112.56}, "sites": [["Ba", "2a", 0, 0, 0], ["Ba", "4c", 0.0742, 0.5043, 0.731], ["Ti", "4c", 0.1588, 0.0116, 0.4824], ["Ti", "4c", 0.2198, 0.5019, 0.1551], ["O", "2a", 0, 0.5063, 0], ["O", "4c", 0.0576, 0.0009, 0.6664], ["O", "4c", 0.1999, 0.7495, 0.3267], ["O", "4c", 0.2056, 0.2644, 0.3409], ["O", "4c", 0.2495, 0.7617, 0.9952]], "relaxed_in": "r²SCAN+U (U = 1.4 eV on Ti)", "starting_structure": "a calculated one from the Open Quantum Materials Database"}, "values": {"is_altermagnet": false, "largest_spin_moment_within_a_sphere_μB": 0.65, "best_other_order_less_best_altermagnet_meV_per_magnetic_atom": -12}, "ground_state": {"method": "r²SCAN+U", "program": "dft", "energy_above_hull_meV_per_atom": 57, "magnetic_order": "antiferromagnetic"}, "notes_on_the_results": {"notes": ["In the calculated order, spins are parallel out to 2.81 Å, and opposed in all of the Ti1–Ti1 pairs at 3.26 Å and in none at 3.30 Å. An element's sites are numbered as they come in the structure. The real crystal's pattern can be another.", "It isn't an altermagnet, since a translation takes one spin's atoms to the other's, which makes the two spins' bands the same at every k-point. Of the orders that were searched, the best altermagnet lies 12 meV per Ti higher. That compares the best order of each sort on the structure and k-points of the search's rougher runs, and so leaves out what each gains by relaxing.", "The remaining notes are on the crystal's structure and ground state.", "The crystal's relaxation began in space group R-3m with 16 atoms in the primitive cell, and didn't keep that symmetry.", "The lowest calculated mixture of competing phases rests on the fitted energy of Ti, with which that metal's compounds are usually off by 0.1 eV for each of its atoms, and seldom by over 0.3. Alloys and other metal-rich compounds of Ti are left out in r²SCAN+U, and one of them might lower the mixture."]}}